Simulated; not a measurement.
{"formula": "C18H16FN", "space_group": "P-1", "property": "effective masses", "method": {"name": "r²SCAN+rVV10 without spin–orbit coupling or phonons, as the bare bands' conductivity masses, averaged over each edge's carriers at 300 K", "program": "The DFT code and BoltzTraP2 26.3.1"}, "notes": ["A carrier's mass is the harmonic mean over directions.", "The distance to the next band is the least at one k-point, among the states within 0.1 eV of the edge.", "A density-of-states mass gives the effective density of states at 300 K, and can lie under the conductivity mass where a band isn't parabolic.", "Values are capped at 50 mₑ. A heavier mass is only rough, and the interpolation's noise can make it far too light.", "Coordinates of k are in the reciprocal axes of the conventional cell.", "The remaining notes are on the crystal's structure and ground state.", "In a crystal of molecules, the gap in r²SCAN+rVV10 was typically 35 to 45% narrower than by G₀W₀ in our tests."], "values": {"electron_mass_mₑ": 7.4, "electron_masses_by_direction_mₑ": {"at 18° from [10−1]": 3.7, "at 22° from [101]": 13, "at 9° from the normal to the ac plane": 16}, "electron_density_of_states_mass_mₑ": 6.4, "effective_density_of_conduction_states_at_300_K_per_cm3": 4.1e+20, "conduction_bottom_at": "zone-boundary point k = (0, 0, 0.5)", "distance_to_the_next_conduction_band_eV": 0.01, "hole_mass_mₑ": 15, "hole_masses_by_direction_mₑ": {"at 21° from [110]": 6.6, "at 7° from c": 23, "at 6° from [1−10]": "over 50"}, "hole_density_of_states_mass_mₑ": 12, "effective_density_of_valence_states_at_300_K_per_cm3": 1e+21, "valence_top_at": "zone-boundary point k = (0.5, −0.5, 0.5)", "distance_to_the_next_valence_band_eV": 0.08}, "structure": {"cell": {"a": 8.635, "b": 9.521, "c": 9.567, "alpha": 108.84, "beta": 100.36, "gamma": 114.41}, "sites": [["C", "2i", 0.0256, 0.1159, 0.2704], ["C", "2i", 0.028, 0.2051, 0.4187], ["C", "2i", 0.1081, 0.7642, 0.3708], ["C", "2i", 0.1118, 0.8693, 0.5291], ["C", "2i", 0.119, 0.0505, 0.8239], ["C", "2i", 0.1726, 0.6396, 0.3832], ["C", "2i", 0.1934, 0.5414, 0.2299], ["C", "2i", 0.232, 0.6357, 0.1284], ["C", "2i", 0.244, 0.7967, 0.1725], ["C", "2i", 0.2557, 0.0361, 0.6289], ["C", "2i", 0.261, 0.5651, 0.9907], ["C", "2i", 0.2602, 0.1287, 0.777], ["C", "2i", 0.2829, 0.8807, 0.0762], ["C", "2i", 0.3008, 0.6489, 0.8958], ["C", "2i", 0.311, 0.8077, 0.9394], ["C", "2i", 0.3564, 0.5266, 0.2949], ["C", "2i", 0.3584, 0.7275, 0.5176], ["C", "2i", 0.4465, 0.6298, 0.4495], ["H", "2i", 0.0341, 0.3132, 0.7127], ["H", "2i", 0.069, 0.5436, 0.4055], ["H", "2i", 0.0705, 0.4146, 0.1566], ["H", "2i", 0.1314, 0.1742, 0.2276], ["H", "2i", 0.141, 0.3354, 0.4947], ["H", "2i", 0.198, 0.9706, 0.3166], ["H", "2i", 0.251, 0.4404, 0.9578], ["H", "2i", 0.2901, 1.0043, 0.1096], ["H", "2i", 0.322, 0.5902, 0.7887], ["H", "2i", 0.3404, 0.8757, 0.8673], ["H", "2i", 0.3426, 0.7237, 0.6274], ["H", "2i", 0.3671, 0.0957, 0.592], ["H", "2i", 0.3735, 0.2575, 0.8554], ["H", "2i", 0.3974, 0.4478, 0.2188], ["H", "2i", 0.4416, 0.8642, 0.5475], ["H", "2i", 0.4278, 0.3533, 0.481], ["N", "2i", 0.223, 0.8746, 0.3123], ["F", "2i", 0.1224, 0.1408, 0.9679]], "relaxed_in": "r²SCAN+rVV10", "starting_structure": "a measured one from the Crystallography Open Database"}, "ground_state": {"method": "r²SCAN+rVV10", "program": "dft", "energy_above_hull_meV_per_atom": 201, "magnetic_order": "none"}, "notes_on_the_results": {"notes": ["The valence band comes within 0.02 eV of its top at the zone-boundary point k = (0, 0, 0.5) too.", "Holes, whose edge lies at the zone-boundary point k = (0.5, −0.5, 0.5): 6.63 mₑ at 21° from [110], 22.8 at 7° from c and 220 at 6° from [1−10], with a harmonic mean of 15.1. Their band comes within 0.02 eV of that edge at the zone-boundary point k = (0, 0, 0.5), where the gap counts as direct. Their density-of-states mass, with all bands and valleys, is 12.0 mₑ. At the edge's own wavevector, the next band lies 0.22 eV lower. Among the states within 0.1 eV of the edge, that vertical distance falls to about 0.08 eV.", "The remaining notes are on the crystal's structure and ground state.", "Its volume ends 6% smaller than in the measured structure from which it began. The calculation leaves out thermal and zero-point expansion."], "on_the_method": {"known_error": "We have no test on crystals of molecules or on bands as narrow as its electrons' and holes', whose masses depend strongly on the functional, and whose real carriers often hop as small polarons."}}, "run_times": {"this_property": ["r²SCAN+rVV10 single point with band energies, 4 runs (72 atoms, 18 k-points): from 11 s (bands at 50 k-points) to 86 s (bands at 320 k-points) on 16 vCPUs, summing to 3.5 min.", "BoltzTraP2, band interpolation and Boltzmann transport (72 atoms, 6 bands, 301 irreducible k-points): 5 s on 4 vCPUs (Intel Xeon).", "Together these used 57 vCPU-minutes."]}}